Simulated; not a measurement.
{"formula": "LiBe4P3", "space_group": "R-3m", "property": "band gap", "method": {"name": "HSE06, without phonons or spin–orbit coupling, but for the values that name the coupling", "program": "dft", "known_error": "In our tests on 150 semiconductors to which it gave 1 to 4 eV, HSE06 missed the measured gap by 0.3 eV on average, and was up to about 1 eV too narrow in ionic ones."}, "notes": ["HSE06's band edges were sought on its k-mesh, at points where the ground state's bands lie at or near their edges, and where its own levels pointed to a narrower gap. So a place that symmetry doesn't fix is usually taken from those bands, and is only rough.", "Coordinates of k are in the reciprocal axes of the conventional cell."], "values": {"band_gap_eV": 1.45, "gap_type": "indirect", "valence_top_at": "Γ", "conduction_bottom_at": "zone-boundary point k = (0, 0.5, 1)", "least_direct_gap_eV": 2.74, "least_direct_gap_at": "near k = (0, 0.19, 0.19)", "band_gap_with_spin_orbit_eV": 1.43}, "structure": {"cell": {"a": 3.614, "c": 28.302}, "sites": [["Li", "3a", 0, 0, 0], ["Be", "6c", 0, 0, 0.1989], ["Be", "6c", 0, 0, 0.41], ["P", "3b", 0, 0, 0.5], ["P", "6c", 0, 0, 0.2727]], "relaxed_in": "r²SCAN", "starting_structure": "a calculated one, made by putting other elements into a structure from the Materials Project or the Crystallography Open Database and relaxing it with the learned potential PET-OMat"}, "ground_state": {"method": "r²SCAN", "program": "dft", "energy_above_hull_meV_per_atom": 15, "band_gap_eV": 1.1, "magnetic_order": "none"}, "notes_on_the_results": {"notes": ["The gap with spin–orbit coupling is HSE06's, less the 0.02 eV that the coupling takes from the gap in r²SCAN on this structure."]}, "run_times": {"this_property": ["HSE06 single point with band energies (8 atoms, 169 k-points, bands at 4 k-points): 10 s on 16 vCPUs (Intel Xeon).", "r²SCAN+SOC single point with band energies (8 atoms, 100 k-points, with a search for the band edges over many further k-points): 5 s on 16 vCPUs (Intel Xeon).", "Together these used 4.0 vCPU-minutes.", "Of these, the runs added for a study of the band edges with spin–orbit coupling (methods run: r²SCAN+SOC) used 80 vCPU-seconds.", "A calculation may also rest on runs that weren't added for it."]}}